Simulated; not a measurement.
{"formula": "TiPd6Zn5", "space_group": "P2/m", "property": "orbital make-up of the electronic states", "method": {"name": "r²SCAN, with Löwdin's projections of the states", "program": "our DFT code", "known_error": "In our tests on 61 crystals, our DFT code and VASP agreed within 0.05 eV on a centre and 1 point on a share nine times in ten, but another choice of orbitals often changes a share by 10 to 60% of itself, and typically moves a centre by 0.1 eV, or by 0.3 for an early metal's d and 0.7 for a metal's p."}, "notes": ["Our DFT code projects the states on free atoms' orbitals, made orthogonal by Löwdin's method, and our own script averages over energy, so counts and shares are approximate.", "A shell's centre is the mean energy of the middle 80% of its filled states, over all its element's atoms, and its marks are the means around their 10% and 90% points. Its count includes its share of the bonds, so a formally empty shell has one too.", "In our tests against measurement (in arXiv:1505.05245 and arXiv:2007.11150), r²SCAN put the d states of Zn and Cd 1.6 to 3.2 eV too high.", "Energies are from the Fermi level, and states are counted down to −12 eV, or −17 for Ti 3d and Zn 3d. A shell may have gaps between its marks, so its centre is a mean and needn't be a level. Weight in a distant band can pull a mark far out, and the centre too.", "Densities of states are of both spins, and are converged to about 5%, except beside narrow peaks and in dips. Those at the Fermi level are averaged over about 0.1 eV, so beside a steep edge they take in its tail."], "caution": "Some of these results are doubtful; see the notes after them.", "structure": {"cell": {"a": 4.492, "b": 5.727, "c": 6.687, "beta": 98.49}, "sites": [["Ti", "1a", 0, 0, 0], ["Pd", "2j", 0.5, 0.2512, 0], ["Pd", "4o", 0.1583, 0.2514, 0.3322], ["Zn", "1b", 0, 0.5, 0], ["Zn", "2m", 0.3432, 0, 0.6648], ["Zn", "2n", 0.3417, 0.5, 0.6687]], "relaxed_in": "r²SCAN", "starting_structure": "a calculated one from the Alexandria database"}, "values": {"filled_shells": {"Ti 3d": {"electrons_per_atom": 2.8, "centre_eV": -2.53, "lower_mark_eV": -5.4, "upper_mark_eV": -0.2}, "Pd 4d": {"electrons_per_atom": 9.5, "centre_eV": -3.57, "lower_mark_eV": -5.6, "upper_mark_eV": -2.1}, "Zn 3d": {"electrons_per_atom": 10.0, "centre_eV": -7.53, "lower_mark_eV": -7.9, "upper_mark_eV": -6.7}}, "states_at_the_fermi_level_per_eV_per_atom": 0.34, "mean_states_per_eV_per_atom_in_ranges_from_the_fermi_level": {"−1.5 to 0 eV": 0.31, "−0.3 to 0 eV": 0.32, "0 to 0.3 eV": 0.36, "0 to 1.5 eV": 0.53}, "shares_at_the_fermi_level_percent": {"Ti 3d": 36, "Pd 4d": 22, "Zn 3d": 1, "the rest": 41}, "states_at_the_fermi_level_per_eV_per_atom_of_its_element": {"Ti 3d": 1.46, "Pd 4d": 0.15, "Zn 3d": 0.006}}, "ground_state": {"method": "r²SCAN", "program": "our DFT code", "energy_above_hull_meV_per_atom": 15, "magnetic_order": "none"}, "notes_on_the_results": {"notes": ["Within 1.5 eV of the Fermi level the density of states, per eV and atom and averaged over about 0.1 eV, is highest (0.78) at +0.60 eV. Within 1.5 eV of the Fermi level it is lowest (0.29) at −0.85 eV.", "The rest of the states lies in shells that aren't named, such as most elements' outer s, or in no orbital, as between the atoms. At the Fermi level it is so large that the named shells are a poor description. Most metals' empty p shells aren't projected on, so their neighbours' counts and shares take in part of that weight."]}, "run_times": {"this_property": ["Our DFT code, r²SCAN single point with density of states (12 atoms, 288 k-points, 1,800-point k-mesh for the density of states): 57 s on 16 vCPUs (AMD EPYC)."]}}